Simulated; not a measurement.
{"formula": "Ti6RhBi2", "space_group": "P-62m", "property": "electric field gradients and quadrupole couplings", "method": {"name": "r²SCAN", "program": "dft", "known_error": "In our tests on 74 crystals, none a known magnet or with a U, 83 quadrupole couplings lay typically 10% from the measured ones, but small ones can be far off, and in four salts with nearly degenerate d orbitals Fe's Mössbauer splittings were mostly 1.6 to 3 times too large."}, "notes": ["The gradients are for atoms at rest. Vzz is the tensor's principal value of largest size. A coupling is the size of eQVzz/h, for the isotope's tabulated quadrupole moment Q (Stone, IAEA, INDC(NDS)-0833, 2021, and for Bi arXiv:2503.19488). A site's number counts its element's sites in the structure's order. The gradients are calculated with harder PAW data than usual, which can change the gradients at elements other than Bi by about a tenth.", "Spin–orbit coupling is left out, which can move the gradients at and beside Bi. In our tests it moved some heavy elements' by next to nothing, and Bi's in Bi₂Se₃ by over half."], "caution": "Some of these results are doubtful; see the notes after them.", "structure": {"cell": {"a": 7.482, "c": 3.506}, "sites": [["Ti", "3f", 0.3869, 0, 0], ["Ti", "3g", 0.7577, 0, 0.5], ["Rh", "1a", 0, 0, 0], ["Bi", "2d", "1/3", "2/3", 0.5]], "relaxed_in": "r²SCAN", "starting_structure": "a calculated one from the Open Quantum Materials Database"}, "values": {"sites": {"Ti1": {"Vzz_1e21_V_per_m2": -3.29, "asymmetry": 0.94, "isotope": "49Ti", "quadrupole_coupling_size_MHz": 19.6, "highest_NQR_line_MHz": 3.81}, "Ti2": {"Vzz_1e21_V_per_m2": -2.2, "asymmetry": 0.23, "isotope": "49Ti", "quadrupole_coupling_size_MHz": 13.1, "highest_NQR_line_MHz": 2.8}, "Rh": {"Vzz_1e21_V_per_m2": 16.7, "asymmetry": 0.09}, "Bi": {"Vzz_1e21_V_per_m2": 13.4, "asymmetry": 0.25, "Vzz_axis": "along c", "isotope": "209Bi", "quadrupole_coupling_size_MHz": 137, "highest_NQR_line_MHz": 22.7}}}, "ground_state": {"method": "r²SCAN", "program": "dft", "energy_above_hull_meV_per_atom": 83, "magnetic_order": "antiferromagnetic"}, "notes_on_the_results": {"notes": ["By Löwdin's projections, Bi's p orbital along the axis of Vzz holds 1.23 electrons, and the two across it 1.33 each on average. These counts move charge from anions to cations, so they compare only between sites with like neighbours, and to about 0.03 electron. In our tests an imbalance of under 0.2 electron followed the gradient poorly.", "At Ti1, Ti2 and Rh, a coarser mesh of k-points may change the gradient by up to a quarter, or by 0.04 × 10²¹ V/m² where it is small.", "The gradients are those of the magnetic state, whose order, uneven filling of the orbitals or slight distortion can give a site a gradient or an asymmetry that the structure's symmetry forbids. Where it makes a site's atoms differ, the largest is given. Vzz runs from −3.29 to +3.21 at Ti1 and from −2.20 to −2.13 at Ti2. An NQR line leaves out the hyperfine field of that order, which would split it.", "Where the asymmetry is near 1, Vzz's sign and axis say little.", "The remaining notes are on the crystal's structure and ground state.", "Only some starts reach its moments, and DFT often gives such a metal moments that the real one lacks, so this one's may not be real.", "In its magnetic order, a distortion shifts atoms by up to 0.02 Å, which is averaged out in the structure that is given."]}, "run_times": {"this_property": ["r²SCAN single point with electric field gradients, 2 runs (18 atoms, spin-polarised, 800 eV cutoff): 3.8 min (245 k-points) and 12 min (600 k-points) on 16 vCPUs (AMD EPYC).", "r²SCAN single point (18 atoms, 512 k-points, spin-polarised): 3.4 min on 16 vCPUs (AMD EPYC).", "Together these used 5.1 vCPU-hours."]}}